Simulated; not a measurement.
{"formula": "Ga2SnF8", "space_group": "P-3m1", "property": "refractive index and optical absorption", "method": {"name": "r²SCAN by independent particles, moved to HSE06's gap, without excitons, local fields, phonons or spin–orbit coupling", "program": "dft", "known_error": "In our tests on 54 crystals with direct gaps over 1.2 eV, it missed the refractive index measured below the gap by 3% on average, while Abbe numbers were about a quarter too high, and absorption near the edge was often only half the measured."}, "notes": ["The onsets share the error of HSE06's gap. In our tests on 31 oxides and halides of Zn, Cd, Ga, In, Ge, Sn or Sb, HSE06's gap was nearly always narrower than the measured one, by 0.55 eV on average.", "The remaining notes are on the crystal's structure and ground state.", "The gap of a halide in r²SCAN is typically 25 to 35% too narrow, by our tests."], "values": {"refractive_index_at_long_wavelengths": 1.62, "electronic_permittivity": 2.61, "refractive_index_at_589_nm": 1.65, "refractive_index_at_589_nm_by_polarisation": {"across c": 1.63, "along c": 1.7}, "birefringence_at_long_wavelengths": 0.045, "birefringence_at_589_nm": 0.078, "abbe_number": 22, "onset_of_direct_absorption_at_1_per_μm_eV": 4.07, "onset_above_band_gap_eV": 0.19, "onset_of_direct_absorption_at_10_per_μm_eV": 4.1, "direct_absorption_at_589_nm_per_μm": 0, "efficiency_of_an_ideal_solar_cell_0.5_μm_thick_by_direct_absorption_percent": 0.0}, "structure": {"cell": {"a": 6.868, "c": 3.85}, "sites": [["Ga", "2d", "1/3", "2/3", 0.2596], ["Sn", "1a", 0, 0, 0], ["F", "2d", "1/3", "2/3", 0.7593], ["F", "6i", 0.1821, 0.8179, 0.2604]], "relaxed_in": "r²SCAN", "starting_structure": "a calculated one from the Alexandria database"}, "ground_state": {"method": "r²SCAN", "program": "dft", "energy_above_hull_meV_per_atom": 131, "magnetic_order": "none"}, "notes_on_the_results": {"notes": ["Every transition is moved up by 0.81 eV, which makes the least direct gap 4.07 eV, as in HSE06. The band gap in HSE06 is 3.88 eV, and without phonons nothing is absorbed between the two.", "The transition across r²SCAN's least direct gap, at A, is allowed: its Kane energy 2|p|²/m is 1.47 eV, as a mean over polarisations (0.00 across c and 4.4 along c).", "Some polarisation reaches 1 per μm at 4.07 eV, and at 5.52 eV all of them do, a spread of 1.45 eV. By axis, it is first reached at 5.52 eV across c and 4.07 eV along c.", "Up to 11 eV, the mean ε₂, smoothed by 0.1 eV, has 5 peaks, of which the lowest in energy and the most prominent are 2.2 at 4.2 eV, 1.9 at 5.9 eV, 1.7 at 7.2 eV and 2.7 at 8.1 eV."]}, "run_times": {"this_property": ["HSE06 single point with band energies (11 atoms, 36 k-points, bands at 1 k-point): 9 s on 16 vCPUs (AMD EPYC).", "r²SCAN single point with independent-particle optics (11 atoms, 128 k-points, 82 bands, k·p interpolation between the k-points): 28 s on 4 vCPUs (AMD EPYC).", "r²SCAN single point with independent-particle optics (11 atoms, 128 k-points, 1 k-point for the optics, 18 empty bands): 8 s on 4 vCPUs (AMD EPYC).", "Together these used 4.8 vCPU-minutes."]}}